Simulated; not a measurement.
{"formula": "Ti2RuPt5", "space_group": "Pbam", "property": "optical response and colour of a metal", "method": {"name": "r²SCAN", "program": "dft", "known_error": "In our tests on 21 metals, its reflectance near 633 nm missed the measured one by 4 percentage points in the median, but by 19 to 28 in copper, TiN and AuAl₂, and in an earlier test by 38 in VN."}, "notes": ["The spectrum is that of independent particles, without local fields or spin–orbit coupling. The free electrons' damping isn't calculated, but taken as 0.1 eV. The transitions between bands are smeared by 0.1 eV, and their lifetimes, which would smooth peaks and dips, are left out.", "A reflectance is a flat surface's at normal incidence, and the colour is that of its mirror reflection in daylight. They and ε are means over polarisations. The film is free-standing and has that mean ε, and the sunlight is AM1.5G. The sphere is far smaller than the wavelength, and a value for a range is a mean over photon energy.", "The lowest plasmon is taken as the first energy at which ε₁ rises through zero with an ε₂ under 2, or under 5 if that zero is sharp."], "structure": {"cell": {"a": 5.531, "b": 11.072, "c": 3.868}, "sites": [["Ti", "4g", 0.2355, 0.12, 0], ["Ru", "2b", 0, 0, 0.5], ["Pt", "2d", 0, 0.5, 0.5], ["Pt", "4g", 0.2516, 0.8773, 0], ["Pt", "4h", 0.0065, 0.7514, 0.5]], "relaxed_in": "r²SCAN", "starting_structure": "a guess, made by putting other elements into another crystal's structure, and relaxing or resizing it with learned potentials"}, "values": {"unscreened_plasma_energy_of_free_electrons_eV": 3.7, "least_unscreened_plasma_energy_over_polarisations_eV": 3.61, "polarisation_of_plasmon_and_onset": "none, as they are those of the mean ε", "lowest_plasmon_eV": null, "interband_onset_eV": null, "reflectance_percent": {"450 nm": 68, "550 nm": 62, "633 nm": 60, "650 nm": 60}, "permittivity_at_633_nm": {"ε1": 16, "ε2": 39}, "interband_ε2": {"0.5 eV": 32, "0.75 eV": 34, "1 eV": 42, "1.25 eV": 35, "1.5 eV": 33, "2 eV": 39, "3 eV": 31, "5 eV": 7.1}, "colour_CIELAB": {"L*": 83, "a*": 0, "b*": -5, "C*": 5}, "sunlight_absorbed_by_an_opaque_piece_percent": 38, "daylight_through_a_10_nm_film_percent": 9, "width_of_hyperbolic_range_eV": 0.0, "absorption_of_a_small_sphere_in_water_um2_per_um3": {"400 to 700 nm": 6.0, "700 to 1350 nm": 2.8}, "mean_interband_ε2_from_800_to_2500_nm": 35}, "ground_state": {"method": "r²SCAN", "program": "dft", "energy_above_hull_meV_per_atom": 0, "magnetic_order": "none"}, "notes_on_the_results": {"notes": ["The free electrons' plasma energy is 3.70 eV (3.8 along a, 3.6 along b and 3.7 along c). The mean ε₁ first rises through zero at 0.60 eV, but with an ε₂ of 34 that is too damped to count as a plasmon. The mean ε has no plasmon up to 24 eV.", "Up to 8 eV, the mean ε₂ of the transitions between bands has local peaks of 42 at 1.0 eV and 45 at 2.5 eV. It is already over 1 at 0.3 eV, the lowest energy that is looked at, so no onset is given.", "The absorption of a small sphere of it in water has no strong, clear peak between 0.5 and 5 eV, but rises to 68 μm² per μm³ by 5 eV. The sphere's plasmon needs ε₁ near −3.5 and a small ε₂.", "From 2.54 eV to 2.62 eV, ε₁ is negative for one polarisation and positive for another, and that is the widest of several such stretches. But to count as hyperbolic it has to be larger in size than ε₂ in both, and no such range is 0.05 eV wide. Within that stretch it comes nearest at 2.57 eV, where ε is −1.6 + 42i along a, 2.0 + 42i along b and −0.33 + 52i along c."]}, "run_times": {"this_property": ["r²SCAN single point with independent-particle optics (16 atoms, 252 k-points, 126-point k-mesh for the optics, 285 bands, k·p interpolation between the k-points): 8.0 min on 4 vCPUs (Intel Xeon)."]}}